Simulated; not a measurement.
{"formula": "TaW", "space_group": "Cmmm", "property": "electric field gradients and quadrupole couplings", "method": {"name": "r²SCAN", "program": "dft", "known_error": "In our tests on 74 crystals, 83 quadrupole couplings of various elements lay typically 10% from the measured ones, and within 25% four times in five, though small ones can be far off."}, "notes": ["The gradients are for atoms at rest. Vzz is the tensor's principal value of largest size. A coupling is the size of eQVzz/h, for the isotope's tabulated quadrupole moment Q (Stone, IAEA, INDC(NDS)-0833, 2021).", "Spin–orbit coupling is left out, which can move the gradients at and beside Ta and W. In our tests it moved some heavy elements' by next to nothing, and Bi's in Bi₂Se₃ by over half.", "We haven't compared a gradient at W with measurement, so the known error doesn't cover it."], "caution": "Some of these results are doubtful; see the notes after them.", "structure": {"cell": {"a": 3.226, "b": 4.607, "c": 4.518}, "sites": [["Ta", "2a", 0, 0, 0], ["W", "2c", 0.5, 0, 0.5]], "relaxed_in": "r²SCAN", "starting_structure": "a calculated one from the Materials Project"}, "values": {"sites": {"Ta": {"Vzz_1e21_V_per_m2": 8.13, "asymmetry": 0.38, "Vzz_axis": "along b", "isotope": "181Ta", "quadrupole_coupling_size_MHz": 623, "highest_NQR_line_MHz": 132}, "W": {"Vzz_1e21_V_per_m2": -6.39, "asymmetry": 0.23}}}, "ground_state": {"method": "r²SCAN", "program": "dft", "energy_above_hull_meV_per_atom": 46, "magnetic_order": "none"}, "notes_on_the_results": {"notes": ["By Löwdin's projections, Ta's d orbitals hold 4.15 electrons, and dxy + dx²−y² − (dxz + dyz)/2 − dz² is −0.01, with z along the axis of Vzz. These counts move charge from anions to cations, so they compare only between sites with like neighbours, and to about 0.03 electron. A positive imbalance makes Vzz more positive, but uneven p orbitals, which aren't counted, often outweigh it.", "At W, a coarser mesh of k-points may change the gradient by up to a quarter, or by 0.04 × 10²¹ V/m² where it is small.", "The remaining notes are on the crystal's structure and ground state.", "The crystal lies 46 meV per atom above another structure of this formula, one from OQMD in space group Imma."]}, "run_times": {"this_property": ["r²SCAN single point with electric field gradients (2 atoms, 29,952 k-points): 7 s on 16 vCPUs (AMD EPYC).", "r²SCAN single point with electric field gradients (2 atoms, 11,250 k-points): 15 s on 4 vCPUs (AMD EPYC).", "r²SCAN single point (2 atoms, 6,912 k-points): 11 s on 4 vCPUs (AMD EPYC).", "Together these used 3.6 vCPU-minutes."]}}